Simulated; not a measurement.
{"formula": "LiHfNiGa", "space_group": "F-43m", "property": "Bader charges", "method": {"name": "r²SCAN, with Bader's analysis of the density", "program": "our DFT code", "known_error": "In our tests on over 100 crystals, our DFT code's and VASP's mean charges of an element differed by 0.01 e in the median, and by about 0.3 e at most, in perchlorates, where our DFT code's match a calculation with all the electrons."}, "notes": ["A Bader charge is not an oxidation state: in a salt it's usually smaller, and in an alloy it also counts how the atoms share the space.", "Our own script averages the atoms' charges, and gives any maximum of the density on a bond between two like atoms of a non-metal or metalloid to those atoms.", "The values leave out spin–orbit coupling.", "The remaining notes are on the crystal's structure and ground state.", "In an intermetallic compound, boride, carbide or silicide of a transition metal, the gap in r²SCAN can be too wide as well as too narrow."], "values": {"mean_charges_e": {"Li": 0.81, "Hf": 1.34, "Ni": -1.42, "Ga": -0.73}, "mean_basin_volumes_Å3": {"Li": 3.0, "Hf": 15.2, "Ni": 18.0, "Ga": 18.8}}, "structure": {"cell": {"a": 6.034}, "sites": [["Li", "4a", 0, 0, 0], ["Hf", "4c", 0.25, 0.25, 0.25], ["Ni", "4b", 0.5, 0.5, 0.5], ["Ga", "4d", 0.75, 0.75, 0.75]], "relaxed_in": "r²SCAN", "starting_structure": "a calculated one from the Alexandria database"}, "ground_state": {"method": "r²SCAN", "program": "our DFT code", "energy_above_hull_meV_per_atom": 0, "magnetic_order": "none"}, "run_times": {"this_property": ["Our DFT code, r²SCAN single point with Bader charges (4 atoms, 9×9×9 k-mesh): 12 s on 4 vCPUs (Intel Xeon)."]}}